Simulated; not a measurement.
{"formula": "TlAcSe2", "space_group": "R-3m", "property": "orbital make-up of the electronic states", "method": {"name": "r²SCAN+rVV10, with Löwdin's projections of the states", "program": "our DFT code", "known_error": "In our tests on 61 crystals, our DFT code and VASP agreed within 0.05 eV on a centre and 1 point on a share nine times in ten, but another choice of orbitals often changes a share by 10 to 60% of itself, and typically moves a centre by 0.1 eV, or by 0.3 for an early metal's d and 0.7 for a metal's p."}, "notes": ["Our DFT code projects the states on free atoms' orbitals, made orthogonal by Löwdin's method, and our own script averages over energy, so counts and shares are approximate.", "A shell's centre is the mean energy of the middle 80% of its filled states, over all its element's atoms, and its marks are the means around their 10% and 90% points. Its count includes its share of the bonds, so a formally empty shell has one too.", "Energies are from the valence-band top, and states are counted down to −12 eV, or −17 for Tl 6s, Tl 6p, Ac 6d and Se 4p. A shell may have gaps between its marks, so its centre is a mean and needn't be a level. Weight in a distant band can pull a mark far out, and the centre too.", "The shares of the highest filled and the lowest empty state are means over any states that are degenerate with them. Those within 0.3 eV can differ, since a flatter band nearby can outweigh that state.", "The rest of the states lies in shells that aren't named, such as most elements' outer s, or in no orbital, as between the atoms. Most metals' empty p shells aren't projected on, so their neighbours' counts and shares take in part of that weight.", "The d shell of Ac is wide enough to take in part of the neighbours' states, so its weight in the filled states can be too high.", "The f shell of Ac is empty in the free atom, so its count is mixed in from other states, and its weight in the filled states depends much on the projection.", "r²SCAN puts the empty f levels of Ac too low, so their share of the lowest empty states can be too high.", "These states are calculated without spin–orbit coupling, which would split Se 4p and Tl 6p.", "The remaining notes are on the crystal's structure and ground state.", "The gap in r²SCAN+rVV10 is typically 20 to 30% too narrow, by our tests."], "structure": {"cell": {"a": 4.541, "c": 22.724}, "sites": [["Tl", "3a", 0, 0, 0], ["Ac", "3b", 0, 0, 0.5], ["Se", "6c", 0, 0, 0.2406]], "relaxed_in": "r²SCAN+rVV10", "starting_structure": "a calculated one from the Alexandria database"}, "values": {"filled_shells": {"Tl 6s": {"electrons_per_atom": 1.9, "centre_eV": -4.34, "lower_mark_eV": -5.4, "upper_mark_eV": -0.8}, "Tl 6p": {"electrons_per_atom": 0.9, "centre_eV": null, "lower_mark_eV": null, "upper_mark_eV": -1.5}, "Ac 6d": {"electrons_per_atom": 1.8, "centre_eV": null, "lower_mark_eV": null, "upper_mark_eV": -1.2}, "Ac 5f": {"electrons_per_atom": 0.4, "centre_eV": -2.66, "lower_mark_eV": -10.3, "upper_mark_eV": -0.9}, "Se 4p": {"electrons_per_atom": 4.6, "centre_eV": -1.89, "lower_mark_eV": -3.5, "upper_mark_eV": -1.0}}, "shares_within_0.3_eV_of_the_valence_band_top_percent": {"Se 4p": 67, "Tl 6s": 20, "Ac 5f": 8, "Ac 6d": 2, "Tl 6p": 1, "the rest": 3}, "shares_within_0.3_eV_of_the_conduction_band_bottom_percent": {"Ac 6d": 64, "Se 4p": 11, "Tl 6p": 8, "Ac 5f": 4, "the rest": 12}, "shares_of_the_highest_filled_state_percent": {"Se 4p": 68, "Tl 6s": 21, "Ac 5f": 9, "the rest": 2}, "shares_of_the_lowest_empty_state_percent": {"Ac 6d": 79, "Se 4p": 10, "the rest": 11}}, "ground_state": {"method": "r²SCAN+rVV10", "program": "our DFT code", "energy_above_hull_meV_per_atom": 30, "magnetic_order": "none"}, "notes_on_the_results": {"notes": ["Part of Tl 6p lies far down, among the s bands, which pull its lower mark down to −12.3 eV, and can pull its centre too, which comes out at −3.60 eV, so neither is given as a value.", "Part of Ac 6d lies far down, among the s bands, which pull its lower mark down to −12.1 eV, and can pull its centre too, which comes out at −3.51 eV, so neither is given as a value."]}, "run_times": {"this_property": ["Our DFT code, r²SCAN+rVV10 single point with density of states (4 atoms, 7×7×7 k-mesh, 14×14×14 k-mesh for the density of states): 16 s on 16 vCPUs (Intel Xeon)."]}}